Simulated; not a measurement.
{"formula": "Nb3Al2C", "space_group": "P4_132", "property": "core-level binding energy in X-ray photoemission", "of": {"line": "C 1s"}, "method": {"name": "HSE06 without the valence electrons' spin–orbit coupling, with a core electron lifted to the Fermi level on one atom in a supercell of 48 atoms, and the valence electrons relaxed (ΔSCF)", "program": "dft", "known_error": "In our tests without moments, this calculation in HSE06 missed 25 measured lines of B to Ti by 0.45 eV on average, mostly on the low side."}, "notes": ["The energies are the calculation's own, with no measured line to set their scale. In the supercell, the DFT code's search for a lower state of the electrons was off. Satellites, vibrations and surfaces are left out."], "values": {"binding_energy_from_the_fermi_level_eV": 282.06, "counted_from": "the Fermi level"}, "structure": {"cell": {"a": 7.095}, "sites": [["Nb", "12d", 0.125, 0.2056, 0.4556], ["Al", "8c", 0.0708, 0.0708, 0.0708], ["C", "4a", 0.375, 0.375, 0.375]], "relaxed_in": "r²SCAN", "starting_structure": "a calculated one from the Materials Project"}, "ground_state": {"method": "r²SCAN", "program": "dft", "energy_above_hull_meV_per_atom": 0, "magnetic_order": "none"}, "notes_on_the_results": {"notes": ["The same calculation in plain r²SCAN gives 282.26 eV. Part of that difference is the core's own, and alike in all of the element's crystals."]}, "run_times": {"this_property": ["HSE06 single point (24 atoms, 54 k-points): 97 s on 16 vCPUs (AMD EPYC).", "HSE06 ΔSCF core-level binding energy from a ground state and a spin-polarised core-hole run (48 atoms, 3×3×3 k-mesh): 19 min on 16 vCPUs (AMD EPYC).", "r²SCAN single point (24 atoms, 54 k-points): 15 s on 4 vCPUs (AMD EPYC).", "r²SCAN ΔSCF core-level binding energy from a ground state and a spin-polarised core-hole run (48 atoms, 3×3×3 k-mesh): 55 s on 16 vCPUs (AMD EPYC).", "Together these used 5.7 vCPU-hours."]}}